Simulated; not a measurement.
{"formula": "KCu2Br2Cl", "space_group": "Cmcm", "property": "band gap", "method": {"name": "HSE06, without phonons or spin–orbit coupling, but for the values that name the coupling", "program": "dft", "known_error": "In our tests on 80 compounds of Cu or Ag, HSE06 missed the measured gap by 0.35 eV on average, and was usually too narrow."}, "notes": ["The remaining notes are on the crystal's structure and ground state.", "r²SCAN binds monovalent Cu in halides too weakly against divalent Cu and the metal, by 0.3 to 0.5 eV for each Cu atom in our tests against measurement. So it makes the real CuCl, CuBr and CuI unstable, and halides with less Cu too stable."], "structure": {"cell": {"a": 9.638, "b": 12.369, "c": 5.042}, "sites": [["K", "4c", 0, 0.2173, 0.25], ["Cu", "8e", 0.3265, 0, 0], ["Br", "8g", 0.2043, 0.8647, 0.25], ["Cl", "4c", 0, 0.6035, 0.25]], "relaxed_in": "r²SCAN+rVV10", "starting_structure": "a calculated one from the Alexandria database"}, "values": {"band_gap_eV": 3.54, "gap_type": "direct", "valence_top_at": "Γ", "conduction_bottom_at": "Γ", "least_direct_gap_eV": 3.54, "band_gap_with_spin_orbit_eV": 3.52}, "ground_state": {"method": "r²SCAN+rVV10", "program": "dft", "energy_above_hull_meV_per_atom": 37, "band_gap_eV": 2.14, "magnetic_order": "none"}, "notes_on_the_results": {"notes": ["The gap with spin–orbit coupling is HSE06's, less the 0.02 eV that the coupling takes from the gap in r²SCAN on this structure."]}, "run_times": {"this_property": ["HSE06 single point with band energies (12 atoms, 45 k-points, bands at 5 k-points): 48 s on 16 vCPUs (Intel Xeon).", "r²SCAN single point, 2 runs (12 atoms): 11 s (32 k-points) and 24 s (120 k-points) on 4 vCPUs (Intel Xeon).", "r²SCAN single point with band energies, 2 runs (12 atoms, 32 k-points): 11 s (bands at 8 k-points) and 24 s (bands at 57 k-points) on 4 vCPUs (Intel Xeon).", "r²SCAN+SOC single point with band energies (12 atoms, 32 k-points, with a search for the band edges over many further k-points): 6 s on 16 vCPUs (AMD EPYC).", "Together these used 19 vCPU-minutes.", "Of these, the runs added for a study of the band edges with spin–orbit coupling (methods run: r²SCAN, r²SCAN+SOC) used 6.3 vCPU-minutes.", "A calculation may also rest on runs that weren't added for it."]}}